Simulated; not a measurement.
{"title": "In dissolved in NiAl", "series": ["Guests in NiAl, on the Al site", "Guests in NiAl, on the Ni site", "In in intermetallic compounds, on a host atom's site"], "method": "Plane-wave PAW DFT in our DFT code, in a neutral periodic cell of the ideal crystal, of fixed size, at 0 K, with no zero-point energy or spin–orbit coupling. The learned potential PET-OMat-S 1.0 proposed starting structures, and gives none of the values. r²SCAN relaxed them with quicker settings: a 2×2×2 k-mesh, a smearing of 0.2 eV, coarser grids, larger cores for a host's late metals, and plane waves that fade out around 390 eV. r²SCAN's energies are single points at those structures, on a 6×6×6 mesh (interpolated from a coarser one) with that cutoff at 510 eV and a search for lower electronic and magnetic states, and are extrapolated from a smearing of 0.1 eV to none. PBEsol, RPBE and optB86b-vdW gave single points on the coarse mesh, with spin only where r²SCAN has moments and with those structures stretched to each one's own lattice, and take r²SCAN's correction for the mesh.", "definitions": "A solution energy is that of putting one guest atom in the crystal, and is positive where that costs energy. The guest comes from body-centred tetragonal In. A removed host atom goes to a reservoir at either of two limits. Each is where the host meets that pure element (face-centred cubic Ni; face-centred cubic Al) or, if that comes first, where the other element's vacancies cost nothing. Each method has its own limits, which are named as in r²SCAN. These are outer bounds, which ignore antisites, the host's other compounds and any that the guest would form. A relaxation volume is by how much the defect would swell a free crystal, from the cell's pressure. The strain energy is roughly what that swelling would take off the solution energy, and hasn't been taken off. A route's highest saddle includes the making of any vacancy, and so is its activation energy in equilibrium, along its easiest direction. Routes and sites that aren't listed aren't compared, and may be lower.", "known_errors": "These solution energies haven't been checked against measurements. In compounds, activation energies were on average 51% off the measured ones, and 9 of 10 were too high. That misses our mark for the values. In tests, a final mesh 1.6 times as dense moved 9 solution energies by 0.03 eV on average (0.9% of their size, and 0.06 eV at most). Cells of twice the size moved 15 solution energies by 0.05 eV on average (1.4% of their size, and 0.19 eV at most). VASP in our DFT code's place moved 9 solution energies by 0.01 eV on average (0.3% of their size, and 0.03 eV at most).", "doubts": ["Some of these results are doubtful; see the notes after them."], "host": {"name": "NiAl", "structure": "CsCl type", "space_group": "Pm-3m (221)", "r²SCAN lattice constants, Å": [2.864, 2.864, 2.864], "r²SCAN bulk modulus, GPa": 176, "supercell": "108 sites, at least 12.15 Å from their images", "formation energy, eV per atom": {"r²SCAN": -0.67, "PBEsol": -0.67, "RPBE": -0.64, "optB86b-vdW": -0.66}, "r²SCAN mean Bader charges, e": {"Ni": -1.94, "Al": 1.94}, "r²SCAN chemical potentials, in eV from the pure elements'": {"Ni-rich": {"Ni": 0.0, "Al": -1.35}, "Al-rich (where Ni vacancies cost nothing)": {"Ni": -1.06, "Al": -0.29}}}, "sites": {"on the Ni site": {"solution energy, eV": {"against pure Ni": {"r²SCAN": 3.23, "PBEsol": 3.13, "RPBE": 3.14, "optB86b-vdW": 3.19}, "Ni-rich": {"r²SCAN": 3.23, "PBEsol": 3.13, "RPBE": 3.14, "optB86b-vdW": 3.19}, "Al-rich (where Ni vacancies cost nothing)": {"r²SCAN": 2.18, "PBEsol": 2.01, "RPBE": 2.1, "optB86b-vdW": 2.13}}, "agreement": "r²SCAN, PBEsol, RPBE and optB86b-vdW put its value against pure Ni from 3.13 to 3.23 eV, a spread of 3% of r²SCAN's value.", "in r²SCAN": {"guest's nearest atoms' distances, Å": {"Al": [2.66, 2.66, 2.66, 2.66, 2.66, 2.66, 2.66, 2.66], "Ni": [2.84, 2.84, 2.84, 2.84, 2.84, 2.84]}, "guest's Bader charge, e": -1.0, "guest's Bader volume, Å³": 20.2, "guest's moment, μB": 0.0, "relaxation volume, Å³": 13.7, "those distances in the perfect crystal, Å": {"Al": [2.48, 2.48, 2.48, 2.48, 2.48, 2.48, 2.48, 2.48], "Ni": [2.86, 2.86, 2.86, 2.86, 2.86, 2.86]}, "guest's distance from the site, Å": 0.0, "largest move of a host atom, Å": 0.18, "strain energy of the fixed cell, eV": 0.08, "atoms around the guest (x y z from it, Å)": "Al -1.53 -1.53 -1.53; Al 1.53 -1.53 1.53; Al -1.53 -1.54 1.53; Al -1.53 1.53 -1.53; Al 1.53 1.53 1.53; Al 1.53 -1.53 -1.53; Al -1.53 1.53 1.53; Al 1.53 1.54 -1.53; Ni -2.84 0.00 0.00; Ni 2.84 0.00 0.00; Ni 0.00 0.00 -2.84; Ni 0.00 0.00 2.84; Ni 0.00 2.84 0.00; Ni 0.00 -2.84 0.00"}}, "on the Al site": {"solution energy, eV": {"against pure Al": {"r²SCAN": 1.61, "PBEsol": 1.5, "RPBE": 1.62, "optB86b-vdW": 1.56}, "Ni-rich": {"r²SCAN": 0.26, "PBEsol": 0.15, "RPBE": 0.35, "optB86b-vdW": 0.25}, "Al-rich (where Ni vacancies cost nothing)": {"r²SCAN": 1.32, "PBEsol": 1.27, "RPBE": 1.39, "optB86b-vdW": 1.31}}, "agreement": "r²SCAN, PBEsol, RPBE and optB86b-vdW put its value against pure Al from 1.50 to 1.62 eV, a spread of 7% of r²SCAN's value.", "in r²SCAN": {"guest's nearest atoms' distances, Å": {"Ni": [2.58, 2.58, 2.58, 2.58, 2.58, 2.58, 2.58, 2.58], "Al": [2.89, 2.89, 2.89, 2.89, 2.89, 2.89]}, "guest's Bader charge, e": 0.19, "guest's Bader volume, Å³": 15.3, "guest's moment, μB": 0.0, "relaxation volume, Å³": 7.3, "those distances in the perfect crystal, Å": {"Ni": [2.48, 2.48, 2.48, 2.48, 2.48, 2.48, 2.48, 2.48], "Al": [2.86, 2.86, 2.86, 2.86, 2.86, 2.86]}, "guest's distance from the site, Å": 0.0, "largest move of a host atom, Å": 0.1, "strain energy of the fixed cell, eV": 0.02, "atoms around the guest (x y z from it, Å)": "Ni -1.49 -1.49 -1.49; Ni 1.49 1.49 1.49; Ni -1.49 -1.49 1.49; Ni 1.49 -1.49 -1.49; Ni -1.49 1.49 1.49; Ni -1.49 1.49 -1.49; Ni 1.49 -1.49 1.49; Ni 1.49 1.49 -1.49; Al 0.00 -2.89 0.00; Al 0.00 2.89 0.00; Al 0.00 0.00 -2.89; Al -2.89 0.00 0.00; Al 0.00 0.00 2.89; Al 2.89 0.00 0.00"}}}, "compared": {"Ni-rich": {"lowest of these sites": {"r²SCAN": "Al site", "PBEsol": "Al site", "RPBE": "Al site", "optB86b-vdW": "Al site"}, "each route's highest saddle over the guest on its lowest site, eV": {"by Ni vacancies": {"r²SCAN": 6.36, "PBEsol": 6.37, "RPBE": 5.87, "optB86b-vdW": 6.14}, "by Al vacancies": {"r²SCAN": 2.83, "PBEsol": 2.68, "RPBE": 2.35, "optB86b-vdW": 2.43}}, "lowest of these routes": {"r²SCAN": "by Al vacancies", "PBEsol": "by Al vacancies", "RPBE": "by Al vacancies", "optB86b-vdW": "by Al vacancies"}}, "Al-rich (where Ni vacancies cost nothing)": {"lowest of these sites": {"r²SCAN": "Al site", "PBEsol": "Al site", "RPBE": "Al site", "optB86b-vdW": "Al site"}, "each route's highest saddle over the guest on its lowest site, eV": {"by Ni vacancies": {"r²SCAN": 3.19, "PBEsol": 3.01, "RPBE": 2.75, "optB86b-vdW": 2.95}, "by Al vacancies": {"r²SCAN": 3.88, "PBEsol": 3.8, "RPBE": 3.39, "optB86b-vdW": 3.5}}, "lowest of these routes": {"r²SCAN": "by Ni vacancies", "PBEsol": "by Ni vacancies", "RPBE": "by Ni vacancies", "optB86b-vdW": "by Ni vacancies"}}}, "notes_on_the_results": {"doubts": ["The route by Ni vacancies has doubts, which its own record lists.", "The route by Al vacancies has doubts, which its own record lists."]}, "run_times": ["r²SCAN relaxation of the perfect supercell, in our DFT code (108 atoms): 32 s on 16 vCPUs (AMD EPYC).", "r²SCAN single points at the full cutoff, on the fine mesh with a search for lower electronic states, and on the coarse mesh, in our DFT code, 3 runs (108 atoms): 1,017 to 2,501 s each on 16 vCPUs (AMD EPYC, Intel Xeon).", "single points in PBEsol, RPBE, optB86b-vdW, in our DFT code, 3 runs (108 atoms): 93 to 1,011 s each on 8 vCPUs (AMD EPYC, Intel Xeon).", "relaxations of a reference crystal or molecule in each functional, in our DFT code, 8 runs (1 to 2 atoms): 6 to 23 s each on 8 vCPUs (AMD EPYC, Intel Xeon).", "a search for single sites' forms with the learned potential PET-OMat-S 1.0, which only proposes structures, 2 runs (108 atoms): 30 to 32 s each on 4 vCPUs (AMD EPYC).", "r²SCAN relaxations of one site, in our DFT code, 2 runs (108 atoms): 31 to 34 s each on 8 vCPUs (AMD EPYC)."]}